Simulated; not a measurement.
{"series": "HCO* → CH* + O* on CoAl(110)", "what_changes": "the layer that covers the face", "about": "These values are gathered from the members' own records, and the series may have further members that aren't given here. A pair of members is compared in the methods that have both. The methods disagree on it if two put it in opposite orders, each by more than any stated margin, and it's otherwise too close to tell if one is within that margin. Signs are counted likewise. A percentage is null where the mean size is within the margin. Agreement between methods doesn't show that they're right.", "quantities": [{"quantity": "the top above the reactants, in eV", "methods_and_checks": ["Plane-wave PAW DFT. rev-vdW-DF2 made the structures and vibrations, from starts that learned potentials proposed, and r²SCAN+rVV10, optB88-vdW and RPBE are single points on those structures. optB88-vdW is close kin to rev-vdW-DF2, so their agreement shows little. RPBE has no dispersion, so it binds large fragments too weakly, to the slab and to each other. A star marks what is adsorbed. Energies are electronic, with no zero-point energy unless they say so. PET-MAD ran with D3 dispersion. A covered cell keeps its whole layer, and no barrier to getting through that is counted. Against 15 barriers of small molecules on Ru, Rh, Ir and NiAl, derived from measurements (three are those of functionals that match molecular beams, one of them RPBE), the mean absolute error was 0.41 eV (46% of the mean size) in rev-vdW-DF2, 0.50 (55%) in r²SCAN+rVV10, 0.35 (39%) in optB88-vdW and 0.16 (18%) in RPBE. On average rev-vdW-DF2 put the 7 from the gas 0.56 eV (77%) too low, the 5 splittings on the surface 0.29 eV (31%) too low and the 3 recombinations 0.28 eV (22%) too high. In rev-vdW-DF2, 29 differences between them of over 0.2 eV (0.87 on average) were 58% off, and 86% had the right sign. So rev-vdW-DF2 missed our pass mark (0.2 eV and 25%, with differences under 50% off and 85% right in sign). RPBE met it. Trends between faces are barely tested. No measured case had a halogen, a precursor or a large ligand, or was on Mo or a silicide. That check is of clean faces. Among spectators only two values were checked, water's binding among O on Ru and CO's barrier to burning among O on Rh (with 0.44 of a layer, against the measured 0.5), and the mean absolute error was 0.18 eV (20% of the mean size) in rev-vdW-DF2, 0.33 (37%) in r²SCAN+rVV10, 0.18 (21%) in optB88-vdW and 0.27 (30%) in RPBE. These are too few for a pass."], "members": [{"member": "none", "rev-vdW-DF2": 0.47, "r²SCAN+rVV10": 0.51, "optB88-vdW": 0.45, "RPBE": 0.54}, {"member": "Al(CH3)*, 3 in the cell, or 3.3 a nm²", "note": "Its own record lists doubts.", "rev-vdW-DF2": 0.52, "r²SCAN+rVV10": 0.55, "optB88-vdW": 0.49, "RPBE": 0.45}], "agreement": {"margin": 0.05, "all methods but RPBE": {"on_each_member's_sign": {"agree": 2, "disagree": 0}, "on_each_pair's_order": {"agree": 0, "disagree": 0, "too_close_to_tell": 1}}, "all methods": {"on_each_member's_sign": {"agree": 2, "disagree": 0}, "on_each_pair's_order": {"agree": 0, "disagree": 0, "too_close_to_tell": 1}}, "r²SCAN+rVV10 against rev-vdW-DF2": {"on_each_member's_sign": {"agree": 2, "disagree": 0}, "on_each_pair's_order": {"agree": 0, "disagree": 0, "too_close_to_tell": 1}, "mean_difference": 0.035, "mean_absolute_difference_as_percent_of_the_mean_size": 7.1, "mean_absolute_difference_in_changes_between_members_as_percent_of_their_mean_size": 20.0}, "optB88-vdW against rev-vdW-DF2": {"on_each_member's_sign": {"agree": 2, "disagree": 0}, "on_each_pair's_order": {"agree": 0, "disagree": 0, "too_close_to_tell": 1}, "mean_difference": -0.025, "mean_absolute_difference_as_percent_of_the_mean_size": 5.1, "mean_absolute_difference_in_changes_between_members_as_percent_of_their_mean_size": 20.0}, "RPBE against rev-vdW-DF2": {"on_each_member's_sign": {"agree": 2, "disagree": 0}, "on_each_pair's_order": {"agree": 0, "disagree": 0, "too_close_to_tell": 1}, "mean_difference": 0.0, "mean_absolute_difference_as_percent_of_the_mean_size": 14.1, "mean_absolute_difference_in_changes_between_members_as_percent_of_their_mean_size": 280.0}}}]}